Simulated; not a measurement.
{"formula": "Ba4NBr3", "space_group": "Pmn2_1", "property": "magnetic ground state among collinear orders", "method": {"name": "r²SCAN+rVV10", "program": "dft", "known_error": "On insulators without a U in our tests, it told rightly whether a magnet has a net moment or is an antiferromagnet in 124 of 135, missed measured ordered moments by 0.4 μB on average, and gave an order to 9 of 22 that really have none. Its competing phases and elements may have used any of our builds. Put on one zero, their energies agreed within 0.13 meV per atom in nine of ten, but about one magnetic run in fifty ended in another state."}, "notes": ["The moments are spins alone, and a site's is that within a sphere whose radius is about 0.4 of its atom's shortest bond.", "A label such as Ba1 counts that element's sites, in the structure's order."], "caution": "Some of these results are doubtful; see the notes after them.", "structure": {"cell": {"a": 11.007, "b": 8.81, "c": 6.537}, "sites": [["Ba", "2a", 0, 0.1302, 0], ["Ba", "2a", 0, 0.8671, 0.4828], ["Ba", "4b", 0.2016, 0.7397, 0.0171], ["N", "2a", 0, 0.8546, 0.1064], ["Br", "2a", 0, 0.248, 0.4915], ["Br", "4b", 0.2426, 0.6368, 0.5158]], "relaxed_in": "r²SCAN+rVV10", "starting_structure": "a calculated one from the Alexandria database"}, "values": {"magnetic_order": "antiferromagnetic", "kind_of_order_is_decided_in_this_method": true, "net_moment_μB_per_formula_unit": 0.0, "site_moments_μB": {"Ba1": [0.02, -0.02], "Ba2": [0.02, -0.02], "N": [0.01, -0.01], "Br1": [0.01, -0.01]}, "list_of_orders": [{"order": "the ground state's order (spins opposed in none of the Ba1–Br1 pairs at 3.36 Å, all of the Ba2–Br1 pairs at 5.36 Å, all of the Ba1–Ba2 pairs at 5.52 Å and none of the Ba1–Ba1 pairs at 6.53 Å)", "energy_meV_per_magnetic_atom": -24}, {"order": "spins opposed in none of the Ba1–Br1 pairs at 3.36 Å, none of the Ba2–Br1 pairs at 5.36 Å, all of the Ba1–Ba2 pairs at 5.52 Å and none of the Ba1–Ba1 pairs at 6.53 Å", "energy_meV_per_magnetic_atom": -23}, {"order": "an opposed order", "energy_meV_per_magnetic_atom": -21}, {"order": "parallel spins", "energy_meV_per_magnetic_atom": 0}]}, "ground_state": {"method": "r²SCAN+rVV10", "program": "dft", "energy_above_hull_meV_per_atom": 37}, "notes_on_the_results": {"notes": ["By their coarse meshes of k-points, the list's energies can be several meV off.", "Spins are parallel out to 4.10 Å, and opposed in all of the Ba2–Br1 pairs at 5.45 Å and in all of the Ba1–Ba2 pairs at 5.50 Å. Each spin is spread over several atoms or lies between them. The spin density's absolute value adds up to 1.45 μB per formula unit, and the moments within atomic spheres, without their signs, to 0.07. The state that counts as parallel spins has a net moment of 1.89 μB per formula unit.", "This is the lowest state found from 25 collinear starts. The list's distances and energies, per magnetic atom, are from rougher runs with fewer k-points, on the structure relaxed from parallel spins. With the two compared states relaxed and with the full k-points, this state lies 26 meV per magnetic atom below parallel spins. Most of the moment lies outside the spheres of the atoms that count as magnetic, so these energies aren't couplings between those atoms' spins. The list leaves out the starts that lost their opposed spins, or that were compared only on other k-points, and some higher states. In the list, the state at 0 is a metal. The atoms that count as magnetic here are half of the Ba and 1/3 of the Br."]}}